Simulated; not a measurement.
{"formula": "C11H17NO2", "space_group": "P2_1", "property": "spin–orbit splittings at the band edges", "method": {"name": "r²SCAN with spin–orbit coupling", "program": "dft", "known_error": "In our tests on 11 semiconductors with no atom heavier than tellurium, r²SCAN's split-off energies were typically 5% under the measured ones (in Carrier and Wei, arXiv:cond-mat/0403409), while its gaps are usually too narrow, and its spin splittings have had only one test against measurement (Sakano et al., arXiv:1205.3005)."}, "notes": ["The bands, and so the gap, were made self-consistent with spin–orbit coupling, with no atom moved.", "Coordinates of k are in the reciprocal axes of the conventional cell.", "The remaining notes are on the crystal's structure and ground state.", "In a crystal of molecules, the gap in r²SCAN+rVV10 was typically 35 to 45% narrower than by G₀W₀ in our tests."], "structure": {"cell": {"a": 7.904, "b": 5.297, "c": 12.009, "beta": 94.8}, "sites": [["C", "2a", -0.0035, 0, 0.3888], ["C", "2a", 0.1088, 0.868, 0.3097], ["C", "2a", 0.1376, 0.6731, 0.957], ["C", "2a", 0.1867, 0.4171, 0.6313], ["C", "2a", 0.173, 0.8694, 0.8854], ["C", "2a", 0.2108, 0.6694, 0.0663], ["C", "2a", 0.2824, 0.0615, 0.9246], ["C", "2a", 0.2816, 0.9988, 0.306], ["C", "2a", 0.3192, 0.8627, 0.1066], ["C", "2a", 0.3546, 0.0582, 0.0342], ["C", "2a", 0.3941, 0.8664, 0.2257], ["H", "2a", 0.0042, 0.2045, 0.3769], ["H", "2a", 0.0434, 0.9595, 0.4754], ["H", "2a", 0.0458, 0.8737, 0.225], ["H", "2a", 0.0512, 0.5226, 0.9292], ["H", "2a", 0.1131, 0.8763, 0.8007], ["H", "2a", 0.1782, 0.586, 0.4113], ["H", "2a", 0.1948, 0.2099, 0.6321], ["H", "2a", 0.182, 0.5159, 0.1214], ["H", "2a", 0.2376, 0.4854, 0.7134], ["H", "2a", 0.2568, 0.1917, 0.276], ["H", "2a", 0.311, 0.2161, 0.8702], ["H", "2a", 0.3344, 0.1742, 0.4577], ["H", "2a", 0.3485, 0.8678, 0.4656], ["H", "2a", 0.4095, 0.516, 0.5699], ["H", "2a", 0.4207, 0.6741, 0.2559], ["H", "2a", 0.4404, 0.2088, 0.0634], ["H", "2a", 0.4859, 0.4694, 0.77], ["O", "2a", 0.1268, 0.6059, 0.3349], ["O", "2a", 0.2832, 0.5182, 0.5463], ["N", "2a", 0.3754, 0.019, 0.4176]], "relaxed_in": "r²SCAN+rVV10", "starting_structure": "a measured one from the Crystallography Open Database"}, "values": {"r²SCAN_gap_without_the_coupling_eV": 4.43, "r²SCAN_gap_with_the_coupling_eV": 4.43, "valence_top_at": "zone-boundary point k = (0.5, 0, −0.5)", "conduction_bottom_at": "zone-boundary point k = (0, 0, 0.5)", "valence_spin_splitting_meV": 0, "valence_spin_splitting_coefficient_α_eV_Å": "under 0.05", "conduction_spin_splitting_meV": 0, "conduction_spin_splitting_coefficient_α_eV_Å": "under 0.05"}, "ground_state": {"method": "r²SCAN+rVV10", "program": "dft", "energy_above_hull_meV_per_atom": 129, "magnetic_order": "none"}, "notes_on_the_results": {"notes": ["Without the coupling, neither edge is a threefold level that lies clear of the other bands, so no split-off energy is given.", "Spins at the valence edge: the band's two branches lie within 1 meV of each other. Near the zone-boundary point k = (0.5, 0, −0.5) they have no splitting that is linear in k, or one with a coefficient under 0.05 eV Å.", "Spins at the conduction edge: the band's two branches lie within 1 meV of each other. Near the zone-boundary point k = (0, 0, 0.5) they have no splitting that is linear in k, or one with a coefficient under 0.05 eV Å."]}, "run_times": {"this_property": ["r²SCAN single point, 2 runs (62 atoms): 8 s (24 k-points) and 19 s (80 k-points) on 16 vCPUs (AMD EPYC).", "r²SCAN single point with band energies, 3 runs (62 atoms, 24 k-points): from 15 s (bands at 20 k-points) to 30 s (bands at 73 k-points) on 16 vCPUs, summing to 64 s.", "r²SCAN+SOC single point with band energies (62 atoms, 24 k-points, with a search for the band edges over many further k-points): 86 s on 16 vCPUs (AMD EPYC).", "Together these used 47 vCPU-minutes."]}}